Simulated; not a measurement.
{"formula": "Rb2CaHfTe4", "space_group": "P2/m", "property": "relaxed structure and formation energy", "method": {"name": "r²SCAN+rVV10", "program": "dft"}, "notes": ["A learned potential took the relaxation's first steps, and DFT finished it. No distortion of lower symmetry was looked for, except any that an order of spins or orbitals brings, so the crystal may be unstable against one.", "The values with spin–orbit coupling rest on a further run, with no atom moved. All the others leave it out.", "The hull is built from a list of measured and predicted phases of these elements, in the same method. Most of those were relaxed by a learned potential and then loosely by DFT, which in a few left the potential's cell as it was.", "In our tests the cohesive energies of 22 transition metals missed by 0.4 eV per atom on average, and a compound carries its elements' errors in proportion.", "A label such as Rb1 counts that element's sites, in the structure's order.", "The formation energy is relative to bcc Rb, fcc Ca, hcp Hf and trigonal Te.", "Our list of phases has no other structure of this formula, so none was compared.", "Without spin–orbit coupling, a narrow gap in r²SCAN+rVV10 of a compound of Sb, Te, Hg or Tl can be too wide as well as too narrow.", "With spin–orbit coupling a gap in r²SCAN+rVV10 is usually too narrow, so it needn't be nearer the real one than the gap without."], "caution": "Some of these results are doubtful; see the notes after them.", "values": {"formation_energy_eV_per_atom": -1.349, "energy_above_hull_meV_per_atom": 19, "cohesive_energy_eV_per_atom": 3.92, "band_gap_eV": 0.63, "gap_is_direct": true, "least_direct_gap_eV": 0.63, "density_g_per_cm3": 5.27, "volume_Å3_per_atom": 35.46, "magnetic_order": "none", "formation_energy_with_spin_orbit_eV_per_atom": -1.342, "band_gap_with_spin_orbit_eV": 0.45, "least_direct_gap_with_spin_orbit_eV": 0.45, "dimensions_of_bonding": 3, "is_polar": false, "nearest_neighbours_Å": {"Hf–Te": 2.89, "Ca–Te": 3.13, "Rb–Te": 3.51}, "neighbours": {"Rb1": "6 Te (4 at 3.69 and 2 at 3.72 Å) [RbTe₆ octahedron, angles 73 to 107°]", "Rb2": "6 Te (2 at 3.51 and 4 at 3.53 Å)", "Ca": "6 Te (4 at 3.13 and 2 at 3.15 Å) [CaTe₆ octahedron, angles 82 to 98°]", "Hf": "6 Te (2 at 2.89 and 4 at 2.96 Å) [HfTe₆ octahedron, angles 85 to 95°]", "Te1": "1 Hf at 2.89 Å, 2 Ca at 3.13 Å and 3 Rb (2 at 3.53 and 1 at 3.72 Å)", "Te2": "2 Hf at 2.96 Å, 1 Ca at 3.15 Å and 3 Rb (1 at 3.51 and 2 at 3.69 Å)"}, "lowest_mixture_of_other_formulas": [{"formula": "Rb2HfTe3", "space_group": "P2_1/c", "share_of_atoms": 0.75, "formation_energy_eV_per_atom": -1.182, "structure_is_by_analogy": true}, {"formula": "CaTe", "space_group": "Fm-3m", "share_of_atoms": 0.25, "formation_energy_eV_per_atom": -1.927, "structure_is_from": "the Materials Project"}], "energy_above_that_mixture_meV_per_atom": 19}, "structure": {"cell": {"a": 7.744, "b": 4.369, "c": 8.734, "beta": 106.26}, "sites": [["Rb", "1a", 0, 0, 0], ["Rb", "1e", 0.5, 0.5, 0], ["Ca", "1f", 0, 0.5, 0.5], ["Hf", "1g", 0.5, 0, 0.5], ["Te", "2m", 0.2568, 0, 0.6982], ["Te", "2n", 0.2879, 0.5, 0.3069]], "relaxed_in": "r²SCAN+rVV10", "before_relaxation": {"source": "a calculated one from the Alexandria database", "space_group": "P2/m", "cell": {"a": 7.839, "b": 4.42, "c": 8.846, "beta": 106.25}, "sites": [["Rb", "1a", 0, 0, 0], ["Rb", "1e", 0.5, 0.5, 0], ["Ca", "1f", 0, 0.5, 0.5], ["Hf", "1g", 0.5, 0, 0.5], ["Te", "2m", 0.2576, 0, 0.6957], ["Te", "2n", 0.2902, 0.5, 0.3095]]}}, "notes_on_the_results": {"notes": ["With a gap as narrow as this crystal's, r²SCAN+rVV10 can put the wrong valley lowest, as it does in Ge.", "Through its 6 Te, Ca shares edges with 2 Ca and 4 Hf. Through its 6 Te, Hf shares edges with 4 Ca and 2 Hf. That count leaves out Rb.", "No moments survive from a start with parallel spins.", "The band gap is direct, at Γ."], "on_the_method": {"known_error": "On compounds with a large volume per atom in our tests, it missed measured formation enthalpies by 0.06 eV per atom and volumes by 1.7% on average. Its competing phases and elements may have used any of our builds. Put on one zero, their energies agreed within 0.13 meV per atom in nine of ten, but about one magnetic run in fifty ended in another state."}}, "run_times": {"relaxation_and_ground_state": ["The learned potential PET-MAD, first guess at the structure, which DFT may not use (8 atoms): 12 s on 4 vCPUs (AMD EPYC).", "r²SCAN+rVV10 single point, 2 runs (8 atoms): 15 s (48 k-points) and 21 s (32 k-points, spin-polarised) on 4 vCPUs (Intel Xeon).", "r²SCAN+rVV10 single point (8 atoms, 192 k-points): 15 s on 16 vCPUs (Intel Xeon).", "r²SCAN+rVV10 relaxation, 2 runs (8 atoms): 14 s (72 k-points, 5 steps) and 16 s (140 k-points, 3 steps) on 16 vCPUs (Intel Xeon).", "r²SCAN+rVV10 single point with band energies (8 atoms, 80 k-points, bands at 137 k-points): 34 s on 16 vCPUs (Intel Xeon).", "r²SCAN+rVV10 single point with band energies (8 atoms, 80 k-points, bands at 5 k-points): 24 s on 4 vCPUs (Intel Xeon).", "r²SCAN+rVV10+SOC single point with band energies, 2 runs (8 atoms, 48 k-points): 13 s (bands at 12 k-points) and 15 s (with a search for the band edges over many further k-points) on 16 vCPUs (Intel Xeon).", "Together these used 33 vCPU-minutes."]}}